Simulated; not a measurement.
{"formula": "Ba2S3", "space_group": "I4_1md", "property": "infrared spectrum", "method": {"name": "r²SCAN+rVV10, from the harmonic vibrations at Γ and the Born charges, with the response to a field in r²SCAN", "program": "dft", "known_error": "In our tests of r²SCAN on 200 measured infrared and Raman lines of 41 crystals, half of the frequencies were within 1.6% and nine in ten within 7%, soft ones worst, but no intensity was compared with a measurement."}, "notes": ["Only a few kinds of bond are examined in naming a mode's motion, so it may also stretch others.", "The lines are at their harmonic, transverse frequencies. Stability away from Γ wasn't calculated. Intensities are areas, averaged over directions and for a mole of the formula as it's written. A relative one has the largest as 100, and is null where symmetry forbids the line. Brackets give the direction of the field that is absorbed. Only the main shares of the kinetic energy are given.", "The remaining notes are on the crystal's structure and ground state.", "The gap in r²SCAN+rVV10 is typically 20 to 30% too narrow, by our tests."], "caution": "Some of these results are doubtful; see the notes after them.", "structure": {"cell": {"a": 5.949, "c": 16.089}, "sites": [["Ba", "4a", 0, 0, 0], ["Ba", "4a", 0, 0, 0.4003], ["S", "4a", 0, 0, 0.1978], ["S", "8b", 0, 0.3227, 0.8376]], "relaxed_in": "r²SCAN+rVV10", "starting_structure": "a calculated one from the Materials Project"}, "values": {"infrared_active_lines": 12, "strongest_line_cm-1": 134, "its_intensity_km_per_mol": 306, "total_intensity_km_per_mol": 1271, "highest_polar_longitudinal_frequency_cm-1": 478, "lines": [{"frequency_cm-1": 34, "symmetry": "E (⊥ c)", "relative_intensity": 0, "raman_active": true, "kinetic_energy": "Ba 76%, S 24%"}, {"frequency_cm-1": 68, "symmetry": "E (⊥ c)", "relative_intensity": 34, "raman_active": true, "kinetic_energy": "S 61%, Ba 39%"}, {"frequency_cm-1": 78, "symmetry": "E (⊥ c)", "relative_intensity": 0, "raman_active": true, "kinetic_energy": "Ba 93%"}, {"frequency_cm-1": 93, "symmetry": "B1", "relative_intensity": null, "raman_active": true, "kinetic_energy": "Ba 96%"}, {"frequency_cm-1": 99, "symmetry": "A1 (∥ c)", "relative_intensity": 2, "raman_active": true, "kinetic_energy": "Ba 97%"}, {"frequency_cm-1": 101, "symmetry": "E (⊥ c)", "relative_intensity": 0, "raman_active": true, "kinetic_energy": "Ba 68%, S 32%"}, {"frequency_cm-1": 115, "symmetry": "B1", "relative_intensity": null, "raman_active": true, "kinetic_energy": "Ba 99%"}, {"frequency_cm-1": 134, "symmetry": "E (⊥ c)", "relative_intensity": 100, "raman_active": true, "kinetic_energy": "S 76%, Ba 24%", "motion": "shifts S₂ groups"}, {"frequency_cm-1": 153, "symmetry": "B2", "relative_intensity": null, "raman_active": true, "kinetic_energy": "S 100%", "motion": "turns S₂ groups"}, {"frequency_cm-1": 156, "symmetry": "A2", "relative_intensity": null, "raman_active": false, "kinetic_energy": "S 100%", "motion": "turns S₂ groups"}, {"frequency_cm-1": 161, "symmetry": "A1 (∥ c)", "relative_intensity": 89, "raman_active": true, "kinetic_energy": "S 75%, Ba 25%", "motion": "shifts S₂ groups"}, {"frequency_cm-1": 172, "symmetry": "B1", "relative_intensity": null, "raman_active": true, "kinetic_energy": "S 96%", "motion": "shifts S₂ groups"}, {"frequency_cm-1": 190, "symmetry": "E (⊥ c)", "relative_intensity": 69, "raman_active": true, "kinetic_energy": "S 94%", "motion": "turns S₂ groups"}, {"frequency_cm-1": 195, "symmetry": "A1 (∥ c)", "relative_intensity": 47, "raman_active": true, "kinetic_energy": "S 96%"}, {"frequency_cm-1": 207, "symmetry": "E (⊥ c)", "relative_intensity": 17, "raman_active": true, "kinetic_energy": "S 91%"}, {"frequency_cm-1": 211, "symmetry": "B1", "relative_intensity": null, "raman_active": true, "kinetic_energy": "S 100%"}, {"frequency_cm-1": 225, "symmetry": "E (⊥ c)", "relative_intensity": 58, "raman_active": true, "kinetic_energy": "S 90%"}, {"frequency_cm-1": 477, "symmetry": "B1", "relative_intensity": null, "raman_active": true, "kinetic_energy": "S 100%", "motion": "stretches S–S"}, {"frequency_cm-1": 478, "symmetry": "A1 (∥ c)", "relative_intensity": 0, "raman_active": true, "kinetic_energy": "S 100%", "motion": "stretches S–S"}]}, "ground_state": {"method": "r²SCAN+rVV10", "program": "dft", "energy_above_hull_meV_per_atom": 39, "magnetic_order": "none"}, "notes_on_the_results": {"notes": ["By symmetry, the optical modes are 5B1 + B2, seen in Raman spectra alone; 4A1 + 8E, seen in both Raman and infrared spectra; and A2, seen in neither.", "The second strongest line, at 161 cm⁻¹, is 89% as strong as the strongest, so a small error could make them change places.", "The Born charges, as means over directions and each element's atoms, are 2.66 for Ba and −1.77 for S. A line's dipole needn't follow from the mean Born charges, since their principal values run from −2.66 to −1.02 for S."]}, "run_times": {"this_property": ["r²SCAN+rVV10 finite-difference Γ-point phonons with their ground state (10 atoms, 75 k-points): 43 s on 16 vCPUs (AMD EPYC).", "r²SCAN DFPT permittivity and Born charges with their ground state (10 atoms, 75 k-points, further k-points of its own for the field's response): 19 s on 16 vCPUs (AMD EPYC).", "Together these used 17 vCPU-minutes."]}}